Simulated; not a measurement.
{"formula": "CuSbTe2", "space_group": "Pna2_1", "property": "relaxed structure and formation energy", "method": {"name": "r²SCAN+rVV10", "program": "dft"}, "notes": ["The values with spin–orbit coupling rest on a further run, with no atom moved. All the others leave it out.", "The hull is built from a list of measured and predicted phases of these elements, in the same method. Most of those were relaxed by a learned potential and then loosely by DFT, which in a few left the potential's cell as it was.", "In our tests the cohesive energies of 22 transition metals missed by 0.4 eV per atom on average, and a compound carries its elements' errors in proportion.", "A label such as Te1 counts that element's sites, in the structure's order.", "The formation energy is relative to fcc Cu, rhombohedral Sb and trigonal Te.", "r²SCAN+rVV10 puts Cu's and Ag's filled d levels too high, so such a compound's gap is typically 0.6 to 1.1 eV too narrow, and can close.", "With spin–orbit coupling a gap in r²SCAN+rVV10 is usually too narrow, so it needn't be nearer the real one than the gap without."], "caution": "Some of these results are doubtful; see the notes after them.", "values": {"formation_energy_eV_per_atom": -0.003, "energy_above_hull_meV_per_atom": 101, "cohesive_energy_eV_per_atom": 2.99, "band_gap_eV": 0.42, "gap_is_direct": false, "least_direct_gap_eV": 0.64, "density_g_per_cm3": 6.15, "volume_Å3_per_atom": 29.75, "magnetic_order": "none", "formation_energy_with_spin_orbit_eV_per_atom": 0.003, "band_gap_with_spin_orbit_eV": 0.28, "least_direct_gap_with_spin_orbit_eV": 0.49, "dimensions_of_bonding": 3, "is_polar": true, "nearest_neighbours_Å": {"Cu–Te": 2.55, "Sb–Te": 2.84}, "neighbours": {"Cu": "4 Te (1 at 2.55 and 3 at 2.58 Å) [CuTe₄ tetrahedron, angles 98 to 121°]", "Sb": "4 Te at 2.84 to 3.18 Å [SbTe₄, with angles of 93 to 143°]", "Te1": "2 Cu at 2.55 and 2.58 Å and 2 Sb at 2.84 and 3.00 Å", "Te2": "2 Cu at 2.58 Å (131° apart) and 2 Sb at 2.85 and 3.18 Å"}, "shortest_distances_of_other_pairs_Å": {"Cu–Sb": 3.73}, "lowest_mixture_of_other_formulas": [{"formula": "Sb2Te3", "space_group": "R-3m", "share_of_atoms": 0.625, "formation_energy_eV_per_atom": -0.128, "structure_is_from": "the Materials Project"}, {"formula": "Cu7Te4", "space_group": "P-3m1", "share_of_atoms": 0.344, "formation_energy_eV_per_atom": -0.071, "structure_is_from": "OQMD"}, {"formula": "Cu", "share_of_atoms": 0.031}], "energy_above_that_mixture_meV_per_atom": 101}, "structure": {"cell": {"a": 8.459, "b": 8.321, "c": 6.763}, "sites": [["Cu", "4a", 0.0635, 0.1297, 0], ["Sb", "4a", 0.1433, 0.5702, 0.0109], ["Te", "4a", 0.0236, 0.1492, 0.6274], ["Te", "4a", 0.1453, 0.6617, 0.6047]], "relaxed_in": "r²SCAN+rVV10", "before_relaxation": {"source": "a calculated one from the Alexandria database", "space_group": "Pna2_1", "cell": {"a": 8.535, "b": 8.493, "c": 6.901}, "sites": [["Cu", "4a", 0.0649, 0.1311, 0], ["Sb", "4a", 0.1394, 0.5768, 0.0088], ["Te", "4a", 0.0257, 0.1442, 0.629], ["Te", "4a", 0.1426, 0.6613, 0.6038]]}}, "notes_on_the_results": {"notes": ["DFT reaches this structure both by itself and after a learned potential has taken the relaxation's first steps. No distortion of lower symmetry was looked for, except any that an order of spins or orbitals brings, so the crystal may be unstable against one.", "With a gap as narrow as this crystal's, r²SCAN+rVV10 can put the wrong valley lowest, as it does in Ge.", "Through its 4 Te, Cu shares corners with 4 Cu (Cu–Te–Cu 108 to 131°) and 8 Sb. Through its 4 Te, Sb shares corners with 8 Cu and 4 Sb (Sb–Te–Sb 91 to 125°).", "Another structure of this formula, one built by analogy with a form of CuSbSe₂, in space group Pnma, lies 79 meV per atom below the crystal. That structure has a formation energy of −0.082 eV per atom and 28.6 Å³ per atom, and is listed with 16 atoms in its primitive cell. On its own mesh of k-points, that structure's gap is 0.6 eV in r²SCAN+rVV10 (a full calculation, which looks between those k-points, may find it up to 1 eV narrower, or closed).", "No moments survive from a start with parallel spins.", "The band gap is indirect, from Γ to a point near k = (0.13, 0.09, 0.34). The least direct gap lies at Γ. Here k is in the reciprocal axes of the conventional cell.", "Its band edges weren't searched for again with spin–orbit coupling, so its gap with that may be too wide."], "on_the_method": {"known_error": "On compounds with a large volume per atom in our tests, it missed measured formation enthalpies by 0.06 eV per atom and volumes by 1.7% on average. Its competing phases and elements may have used any of our builds. Put on one zero, their energies agreed within 0.13 meV per atom in nine of ten, but about one magnetic run in fifty ended in another state."}}, "run_times": {"relaxation_and_ground_state": ["The learned potential PET-MAD, first guess at the structure, which DFT may not use (16 atoms): 14 s on 4 vCPUs (Intel Xeon).", "r²SCAN+rVV10 single point, 3 runs (16 atoms): from 20 s (36 k-points) to 46 s (24 k-points, spin-polarised) on 4 vCPUs, summing to 1.9 min.", "r²SCAN+rVV10 single point, 3 runs (16 atoms): from 22 s (96 k-points) to 31 s (128 k-points) on 16 vCPUs, summing to 78 s.", "r²SCAN+rVV10 relaxation, 2 runs (16 atoms): 17 s (24 k-points, 7 steps) and 46 s (54 k-points, 10 steps) on 16 vCPUs (Intel Xeon).", "r²SCAN+rVV10 single point with band energies, 2 runs (16 atoms, 54 k-points): 38 s (bands at 54 k-points) and 40 s (bands at 85 k-points) on 16 vCPUs (Intel Xeon).", "r²SCAN+rVV10+SOC single point with band energies (16 atoms, 36 k-points, bands at 16 k-points): 46 s on 16 vCPUs (Intel Xeon).", "Together these used 79 vCPU-minutes."]}}